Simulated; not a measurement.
{"formula": "Cu4AuGa", "space_group": "Pmmn", "property": "orbital make-up of the electronic states", "method": {"name": "r²SCAN, with Löwdin's projections of the states", "program": "our DFT code", "known_error": "In our tests on 61 crystals, our DFT code and VASP agreed within 0.05 eV on a centre and 1 point on a share nine times in ten, but another choice of orbitals often changes a share by 10 to 60% of itself, and typically moves a centre by 0.1 eV, or by 0.3 for an early metal's d and 0.7 for a metal's p."}, "notes": ["Our DFT code projects the states on free atoms' orbitals, made orthogonal by Löwdin's method, and our own script averages over energy, so counts and shares are approximate.", "A shell's centre is the mean energy of the middle 80% of its filled states, over all its element's atoms, and its marks are the means around their 10% and 90% points. Its count includes its share of the bonds, so a formally empty shell has one too.", "Energies are from the Fermi level, and states are counted down to −12 eV, or −17 for Ga 4s and Ga 4p. A shell may have gaps between its marks, so its centre is a mean and needn't be a level. Weight in a distant band can pull a mark far out, and the centre too.", "Densities of states are of both spins, and are converged to about 5%, except beside narrow peaks and in dips. Those at the Fermi level are averaged over about 0.1 eV, so beside a steep edge they take in its tail.", "The rest of the states lies in shells that aren't named, such as most elements' outer s, or in no orbital, as between the atoms. Most metals' empty p shells aren't projected on, so their neighbours' counts and shares take in part of that weight.", "These states are calculated without spin–orbit coupling, which would split Au 5d."], "structure": {"origin_choice": 2, "cell": {"a": 3.676, "b": 7.95, "c": 5.346}, "sites": [["Cu", "4e", 0.25, 0.5746, 0.1185], ["Cu", "4e", 0.25, 0.5846, 0.6318], ["Au", "2a", 0.25, 0.25, 0.6314], ["Ga", "2a", 0.25, 0.25, 0.1257]], "relaxed_in": "r²SCAN", "starting_structure": "a calculated one from the Alexandria database"}, "values": {"filled_shells": {"Cu 3d": {"electrons_per_atom": 9.8, "centre_eV": -3.11, "lower_mark_eV": -4.6, "upper_mark_eV": -2.1}, "Au 5d": {"electrons_per_atom": 9.7, "centre_eV": -5.42, "lower_mark_eV": -6.6, "upper_mark_eV": -2.7}, "Ga 4s": {"electrons_per_atom": 1.4, "centre_eV": -7.23, "lower_mark_eV": -10.0, "upper_mark_eV": -1.3}, "Ga 4p": {"electrons_per_atom": 2.8, "centre_eV": -4.25, "lower_mark_eV": -7.6, "upper_mark_eV": -0.6}}, "states_at_the_fermi_level_per_eV_per_atom": 0.29, "mean_states_per_eV_per_atom_in_ranges_from_the_fermi_level": {"−1.5 to 0 eV": 0.34, "−0.3 to 0 eV": 0.31, "0 to 0.3 eV": 0.29, "0 to 1.5 eV": 0.25}, "shares_at_the_fermi_level_percent": {"Ga 4p": 28, "Cu 3d": 24, "Ga 4s": 5, "Au 5d": 5, "the rest": 37}, "states_at_the_fermi_level_per_eV_per_atom_of_its_element": {"Cu 3d": 0.1, "Au 5d": 0.093, "Ga 4s": 0.095, "Ga 4p": 0.49}}, "ground_state": {"method": "r²SCAN", "program": "our DFT code", "energy_above_hull_meV_per_atom": 14, "magnetic_order": "none"}, "notes_on_the_results": {"notes": ["Within 1.5 eV of the Fermi level the density of states, per eV and atom and averaged over about 0.1 eV, is highest (0.44) at −1.45 eV. Within 1.5 eV of the Fermi level it is lowest (0.22) at +1.15 eV."]}, "run_times": {"this_property": ["Our DFT code, r²SCAN single point with density of states (12 atoms, 350 k-points, 1,944-point k-mesh for the density of states): 43 s on 16 vCPUs (AMD EPYC)."]}}